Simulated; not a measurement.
{"formula": "MgZrZn2", "space_group": "P4/mmm", "property": "optical response and colour of a metal", "method": {"name": "r²SCAN", "program": "dft", "known_error": "In our tests on 21 metals, its reflectance near 633 nm missed the measured one by 4 percentage points in the median, but by 19 to 28 in copper, TiN and AuAl₂, and in an earlier test by 38 in VN."}, "notes": ["The spectrum is that of independent particles, without local fields or spin–orbit coupling. The free electrons' damping isn't calculated, but taken as 0.1 eV. The transitions between bands are smeared by 0.1 eV, and their lifetimes, which would smooth peaks and dips, are left out.", "A reflectance is a flat surface's at normal incidence, and the colour is that of its mirror reflection in daylight. They and ε are means over polarisations. The film is free-standing and has that mean ε, and the sunlight is AM1.5G. The sphere is far smaller than the wavelength, and a value for a range is a mean over photon energy. The dip is the lowest clear local minimum from 390 to 750 nm, and its place is only rough.", "The lowest plasmon is taken as the first energy at which ε₁ rises through zero with an ε₂ under 2, or under 5 if that zero is sharp. The strongest peak of energy loss can lie far higher. Over 8 eV ε₁ often grazes zero, so the plasmon can be many eV wide, and another zero could have counted. Its energy hasn't been tested against measurement."], "caution": "The crystal's structure or ground state is in some doubt; see the notes after the results.", "values": {"unscreened_plasma_energy_of_free_electrons_eV": 5.02, "least_unscreened_plasma_energy_over_polarisations_eV": 3.74, "polarisation_of_plasmon_and_onset": "along c", "lowest_plasmon_eV": 14.56, "interband_onset_eV": null, "reflectance_percent": {"450 nm": 40, "550 nm": 49, "633 nm": 51, "650 nm": 52}, "permittivity_at_633_nm": {"ε1": 3.4, "ε2": 15}, "dip_in_reflectance": {"wavelength_nm": 420, "reflectance_percent": 38}, "interband_ε2": {"0.5 eV": 25, "0.75 eV": 20, "1 eV": 17, "1.25 eV": 15, "1.5 eV": 14, "2 eV": 15, "3 eV": 11, "5 eV": 9.0}, "colour_CIELAB": {"L*": 75, "a*": 0, "b*": 9, "C*": 9}, "sunlight_absorbed_by_an_opaque_piece_percent": 46, "daylight_through_a_10_nm_film_percent": 31, "width_of_hyperbolic_range_eV": 0.0, "absorption_of_a_small_sphere_in_water_um2_per_um3": {"400 to 700 nm": 18, "700 to 1350 nm": 6.1}, "mean_interband_ε2_from_800_to_2500_nm": 18}, "structure": {"cell": {"a": 4.476, "c": 3.558}, "sites": [["Mg", "1a", 0, 0, 0], ["Zr", "1c", 0.5, 0.5, 0], ["Zn", "2e", 0, 0.5, 0.5]], "relaxed_in": "r²SCAN", "starting_structure": "a calculated one from the Alexandria database"}, "ground_state": {"method": "r²SCAN", "program": "dft", "energy_above_hull_meV_per_atom": 36, "magnetic_order": "none"}, "notes_on_the_results": {"notes": ["The free electrons' plasma energy is 5.02 eV (3.7 across c and 6.9 along c). The plasmon is given for light polarised along c, where the crystal conducts best. That polarisation's ε₁ first rises through zero at 2.63 eV, but with an ε₂ of 6.7 that is too damped to count as a plasmon. The lowest zero that is sharp, or has little loss, is the plasmon at 14.56 eV.", "Up to 8 eV, the mean ε₂ of the transitions between bands has a local peak of 15 at 3.4 eV. For light polarised along c, the ε₂ of the transitions between bands is already over 1 at 0.3 eV, the lowest energy that is looked at, so no onset is given. A clear window, in which it stays under 1 just above the plasmon, is looked for only where the plasmon lies under 5 eV.", "At 633 nm, by axis, ε is 8.4 + 18i across c and −6.7 + 9.0i along c. Depending on the polarisation, it reflects 47% across c and 61% along c, a contrast of 14 points.", "Between 0.5 and 5 eV, a small sphere of it in water absorbs with its most prominent peak at 2.50 eV, where its cross-section for each volume is 22 μm² per μm³ and ε is −1.5 + 6.9i for the polarisation that absorbs most. By 5 eV that cross-section has risen further, to 56. The sphere's plasmon needs ε₁ near −3.5 and a small ε₂.", "From 0.95 eV to 2.63 eV, ε₁ is negative for one polarisation and positive for another, and that is the widest of several such stretches. But to count as hyperbolic it has to be larger in size than ε₂ in both, and no such range is 0.05 eV wide. Within that stretch it comes nearest at 1.80 eV, where ε is 8.8 + 16i across c and −9.4 + 9.8i along c.", "The remaining notes are on the crystal's structure and ground state.", "Learned potentials relaxed some other structures of this formula and put them higher, and DFT didn't calculate them, so one may still be lower."]}, "run_times": {"this_property": ["r²SCAN single point with independent-particle optics (4 atoms, 784 k-points, 392-point k-mesh for the optics, 52 bands, k·p interpolation between the k-points): 28 s on 4 vCPUs (AMD EPYC)."]}}